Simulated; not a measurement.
{"formula": "ScAgGa", "space_group": "P6_3/mmc", "property": "electric field gradients and quadrupole couplings", "method": {"name": "r²SCAN", "program": "dft", "known_error": "In our tests on 74 crystals, none a known magnet or with a U, 83 quadrupole couplings lay typically 10% from the measured ones, but small ones can be far off, and in four salts with nearly degenerate d orbitals Fe's Mössbauer splittings were mostly 1.6 to 3 times too large."}, "notes": ["The gradients are for atoms at rest. Vzz is the tensor's principal value of largest size. A coupling is the size of eQVzz/h, for the isotope's tabulated quadrupole moment Q (Stone, IAEA, INDC(NDS)-0833, 2021).", "The gradients are those of the magnetic state, whose order, uneven filling of the orbitals or slight distortion can give a site a gradient or an asymmetry that the structure's symmetry forbids. Where it makes a site's atoms differ, the largest is given. An NQR line leaves out the hyperfine field of that order, which would split it."], "caution": "Some of these results are doubtful; see the notes after them.", "values": {"sites": {"Sc": {"Vzz_1e21_V_per_m2": -1.36, "asymmetry": 0.0, "isotope": "45Sc", "quadrupole_coupling_size_MHz": 7.25, "highest_NQR_line_MHz": 1.55}, "Ag": {"Vzz_1e21_V_per_m2": 10.0, "asymmetry": 0.0}, "Ga": {"Vzz_1e21_V_per_m2": 10.9, "asymmetry": 0.0, "Vzz_axis": "along c", "isotope": "69Ga", "quadrupole_coupling_size_MHz": 45.3, "highest_NQR_line_MHz": 22.6}}}, "structure": {"cell": {"a": 4.467, "c": 6.381}, "sites": [["Sc", "2a", 0, 0, 0], ["Ag", "2c", "1/3", "2/3", 0.25], ["Ga", "2d", "1/3", "2/3", 0.75]], "relaxed_in": "r²SCAN", "starting_structure": "a calculated one from the Alexandria database"}, "ground_state": {"method": "r²SCAN", "program": "dft", "energy_above_hull_meV_per_atom": 28, "magnetic_order": "ferromagnetic", "kind_of_order_is_decided_in_this_method": false}, "notes_on_the_results": {"notes": ["By Löwdin's projections, Ga's p orbital along the axis of Vzz holds 0.83 electrons, and the two across it 1.04 each on average. These counts move charge from anions to cations, so they compare only between sites with like neighbours, and to about 0.03 electron. In our tests such counts followed large changes of a gradient, but not always those of about 10%.", "At Sc and Ag, a coarser mesh of k-points may change the gradient by up to a quarter, or by 0.04 × 10²¹ V/m² where it is small.", "The remaining notes are on the crystal's structure and ground state.", "The crystal lies 28 meV per atom above another structure of this formula, one built by analogy with a form of CeAgGa, in space group Imm2.", "The magnetic order is undecided, since the lowest states are too close to rank with confidence. DFT often gives a metal weak moments that the real one lacks, so this one's may not be real."]}, "run_times": {"this_property": ["r²SCAN single point with electric field gradients (6 atoms, 4,212 k-points, spin-polarised): 58 s on 16 vCPUs (Intel Xeon).", "r²SCAN single point with electric field gradients (6 atoms, 1,960 k-points, spin-polarised): 1.7 min on 4 vCPUs (Intel Xeon).", "r²SCAN single point (6 atoms, 968 k-points, spin-polarised): 80 s on 4 vCPUs (Intel Xeon).", "Together these used 28 vCPU-minutes."]}}